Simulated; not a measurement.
{"formula": "PbBiO2Cl", "space_group": "Cmcm", "property": "relaxed structure and ground state", "method": {"name": "AM05", "program": "VASP 6.6.1", "in_general": "The crystal is relaxed with density functional theory in VASP, a plane-wave PAW code, using AM05, a GGA functional, with spin. DFT starts from a learned potential's guess (PET-MAD or PET-OMat) where that lies near the starting structure, and from the starting structure too where the guess goes far. A few collinear magnetic orders are tried wherever a moment survives, and the relaxation keeps the starting symmetry unless such an order lowers it. All this is at 0 K, for perfectly ordered crystals, without zero-point energy, spin–orbit coupling, a Hubbard U or long-range dispersion forces. VASP gives the energies, forces and stresses, and our own optimiser moves the atoms and the cell, with the stress corrected for the finite cutoff.", "caveats": ["Spin–orbit coupling, which is left out, may narrow this gap. In our tests on 266 insulators with bismuth, pooled over methods from PBE and r²SCAN to hybrids and G₀W₀, it took 0.45 eV off the gap in the median, and up to 1.7."]}, "values": {"volume_Å3_per_atom": 19.63, "density_g_per_cm3": 8.18, "band_gap_eV": 2.07, "least_direct_gap_eV": 2.13, "magnetic_order": "none"}, "structure": {"cell": {"a": 5.641, "b": 12.454, "c": 5.587}, "sites": [["Pb", "4c", 0, 0.1071, 0.25], ["Bi", "4c", 0, 0.4112, 0.25], ["O", "8e", 0.2625, 0, 0], ["Cl", "4c", 0, 0.7553, 0.25]], "relaxed_in": "AM05", "starting_structure": "a measured one from the Crystallography Open Database", "before_relaxation": {"space_group": "Cmcm", "cell": {"a": 5.627, "b": 12.425, "c": 5.575}, "sites": [["Pb", "4c", 0, 0.115, 0.25], ["Bi", "4c", 0, 0.41, 0.25], ["O", "8e", 0.25, 0, 0], ["Cl", "4c", 0, 0.75, 0.25]]}}, "measured": ["Measured at an unlisted temperature: a = 5.627 Å, b = 12.425 Å and c = 5.575 Å (Arkiv for Mineralogi och Geologi 2, 565, 1960; COD 9012425). The relaxed volume is 0.7% larger. In the measured cell, the relaxed fractional coordinates put every atom within 0.10 Å of its measured place."], "notes_on_the_results": {"notes": ["Relaxed PbBiO₂Cl: space group Cmcm, 10 atoms in the primitive cell, 19.63 Å³ per atom, 8.18 g/cm³", "Neighbours: Pb has 4 O at 2.43 Å and 4 Cl (2 at 3.28 and 2 at 3.37 Å). Bi has 4 O at 2.23 Å [BiO₄, all to one side, with angles of 74, 78 and 121°]. O has 2 Bi at 2.23 Å and 2 Pb at 2.43 Å. Cl has 4 Pb (2 at 3.28 and 2 at 3.37 Å). The shortest Bi–Bi distance is 3.56 Å, Pb–Bi 3.73 Å and Pb–Pb 3.86 Å.", "Elemental O couldn't be calculated in AM05, so there is no formation energy.", "Elemental Cl couldn't be calculated in AM05, so there is no formation energy.", "Magnetism: no moments survive from a start with parallel spins.", "Band gap (AM05): 2.07 eV, indirect, from a point near k = (0.58, 0, 0.42) to Γ. The least direct gap is 2.13 eV, at Γ. Spin–orbit coupling, which is left out, may narrow this gap. In our tests on 266 insulators with bismuth, pooled over methods from PBE and r²SCAN to hybrids and G₀W₀, it took 0.45 eV off the gap in the median, and up to 1.7. Here k is in the reciprocal axes of the conventional cell."]}, "run_times": {"this_calculation": ["VASP, AM05 single point (10 atoms, 36 k-points, spin-polarised, light settings): 41 s on 16 vCPUs (Intel Xeon).", "The learned potential PET-OMat, finite-difference Hessian to precondition DFT's relaxation, 2 runs (10 atoms): 8 to 13 s each on 4 vCPUs (AMD EPYC).", "VASP, AM05 relaxation, 2 runs (10 atoms): 2.3 min (36 k-points, 4 steps) and 2.8 min (120 k-points, 3 steps) on 16 vCPUs.", "VASP, AM05 single point with band energies (10 atoms, 48 k-points, bands at 102 k-points): 3.9 min on 16 vCPUs (AMD EPYC).", "Together these used 2.6 vCPU-hours."]}}